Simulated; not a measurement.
{"formula": "Ca3BiP", "space_group": "Pmmn", "property": "refractive index and optical absorption", "method": {"name": "r²SCAN with spin–orbit coupling, by independent particles, with the shift that would give HSE06's gap without the coupling, and without excitons, local fields or phonons", "program": "dft", "known_error": "In our tests it missed 15 measured gaps of compounds of Tl, Pb or Bi by 0.4 eV on average, mostly too low, and eight refractive indices were 4% too high."}, "notes": ["Each transition is smeared by 0.1 eV, which limits how well an onset is placed.", "The remaining notes are on the crystal's structure and ground state.", "The ground state's two gaps alone don't show whether spin–orbit coupling has inverted the bands.", "Without spin–orbit coupling, the gap in r²SCAN+rVV10 of a compound of Pb, Bi or Po can be far wider than the real one, as it is in PbTe and Bi₂Te₃.", "With spin–orbit coupling a gap in r²SCAN+rVV10 is usually too narrow, unless the bands are inverted, so it needn't be nearer the real one than the gap without."], "caution": "Some of these results are doubtful; see the notes after them.", "values": {"refractive_index_at_long_wavelengths": 3.06, "electronic_permittivity": 9.35, "refractive_index_at_589_nm": 3.65, "refractive_index_at_589_nm_by_polarisation": {"along a": 3.35, "along b": 3.82, "along c": 3.81}, "birefringence_at_long_wavelengths": 0.189, "birefringence_at_589_nm": 0.461, "abbe_number": null, "onset_of_direct_absorption_at_1_per_μm_eV": 1.35, "onset_above_band_gap_eV": 0.47, "onset_of_direct_absorption_at_10_per_μm_eV": 1.73, "direct_absorption_at_589_nm_per_μm": 18, "efficiency_of_an_ideal_solar_cell_0.5_μm_thick_by_direct_absorption_percent": 19.4}, "structure": {"origin_choice": 2, "cell": {"a": 4.54, "b": 7.121, "c": 9.041}, "sites": [["Ca", "2a", 0.25, 0.25, 0.0764], ["Ca", "4e", 0.25, 0.0077, 0.6569], ["Bi", "2b", 0.25, 0.75, 0.1525], ["P", "2a", 0.25, 0.25, 0.3957]], "relaxed_in": "r²SCAN+rVV10", "starting_structure": "a calculated one from the Alexandria database"}, "ground_state": {"method": "r²SCAN+rVV10", "program": "dft", "energy_above_hull_meV_per_atom": 16, "magnetic_order": "none"}, "notes_on_the_results": {"notes": ["Every transition is moved up by 0.21 eV, which without the coupling would make the least direct gap 1.21 eV, as in HSE06. The coupling narrows r²SCAN's least direct gap by 0.30 eV, to 0.70 eV, which the shift makes 0.91 eV. It narrows r²SCAN's band gap by 0.33 eV, and the same change turns the 1.21 eV in HSE06 into 0.88 eV.", "Direct absorption that is under 1 per μm, but can still matter in a thick piece, begins at the least direct gap of 0.91 eV.", "Some polarisation reaches 1 per μm at 1.28 eV, and at 1.53 eV all of them do, a spread of 0.25 eV. By axis, it is first reached at 1.28 eV along a, 1.53 eV along b and 1.47 eV along c.", "Up to 8 eV, the mean ε₂, smoothed by 0.1 eV, has a peak of 12 at 3.1 eV.", "Light of 589 nm lies above the direct gap, so the index there is the real part of a complex one, which we haven't tested and which can change fast with the wavelength. The mean index rises by 0.0055 from 656 to 486 nm, for an Abbe number of 479.4, which doesn't count, since the crystal absorbs at or near those wavelengths.", "Sunlight (AM1.5G) offers 52.1 mA/cm² above the band gap of 0.88 eV, of which a film 500 nm thick on a mirror, with no reflection at its front, absorbs 36.1. With only the radiative loss of a perfect absorber with that gap, a film's efficiency would be 19.4%.", "Without the coupling, by the same functional and shift, absorption would reach 1 per μm at 1.51 eV, which is 0.30 eV above its band gap of 1.21 eV; the spread between polarisations would be 0.39 eV; at 589 nm the absorption would be 17 per μm and the index 3.92; a film's efficiency would be 24.1%.", "The remaining notes are on the crystal's structure and ground state.", "The crystal lies 16 meV per atom above another structure of this formula, one from OQMD in space group Pnma."]}, "run_times": {"this_property": ["r²SCAN single point, 2 runs (10 atoms): 9 s (36 k-points) and 14 s (120 k-points) on 4 vCPUs (AMD EPYC).", "r²SCAN single point with band energies, 3 runs (10 atoms, 36 k-points): from 9 s (bands at 4 k-points) to 22 s (bands at 69 k-points) on 4 vCPUs (AMD EPYC), summing to 41 s.", "HSE06 single point with band energies (10 atoms, 72 k-points, bands at 5 k-points): 18 s on 16 vCPUs (AMD EPYC).", "r²SCAN+SOC single point with band energies (10 atoms, 36 k-points, with a search for the band edges over many further k-points): 11 s on 16 vCPUs (AMD EPYC).", "r²SCAN+SOC ground state and band symmetries (10 atoms, 96 k-points): 60 s on 16 vCPUs (AMD EPYC).", "r²SCAN+SOC single point with independent-particle optics (10 atoms, 108 k-points, 2,916-point k-mesh for the optics, 264 bands): 9.2 min on 16 vCPUs (AMD EPYC).", "r²SCAN single point with independent-particle optics (10 atoms, 108 k-points, 2,916-point k-mesh for the optics, 132 bands): 61 s on 16 vCPUs (AMD EPYC).", "r²SCAN single point with independent-particle optics (10 atoms, 60 k-points, 30-point k-mesh for the optics, 132 bands, k·p interpolation between the k-points): 78 s on 4 vCPUs (AMD EPYC).", "Together these used 3.3 vCPU-hours."]}}